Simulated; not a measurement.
{"formula": "C8H7Br2NO", "space_group": "P2_1/c", "property": "orbital make-up of the electronic states", "method": {"name": "r²SCAN+rVV10, with Löwdin's projections of the states", "program": "our DFT code", "known_error": "In our tests on 61 crystals, our DFT code and VASP agreed within 0.05 eV on a centre and 1 point on a share nine times in ten, but another choice of orbitals often changes a share by 10 to 60% of itself, and typically moves a centre by 0.1 eV, or by 0.3 for an early metal's d and 0.7 for a metal's p."}, "notes": ["Our DFT code projects the states on free atoms' orbitals, made orthogonal by Löwdin's method, and our own script averages over energy, so counts and shares are approximate.", "A shell's centre is the mean energy of the middle 80% of its filled states, over all its element's atoms, and its marks are the means around their 10% and 90% points. Its count includes its share of the bonds, so a formally empty shell has one too.", "What a shell has below the lowest energy that is counted, as in the 2s bands of N, O and F, is left out, so its count can be short.", "Energies are from the valence-band top, and states are counted down to −12 eV. A shell may have gaps between its marks, so its centre is a mean and needn't be a level. Weight in a distant band can pull a mark far out, and the centre too.", "The shares of the highest filled and the lowest empty state are means over any states that are degenerate with them. Those within 0.3 eV can differ, since a flatter band nearby can outweigh that state.", "The rest of the states lies in shells that aren't named, such as most elements' outer s, or in no orbital, as between the atoms.", "These states are calculated without spin–orbit coupling, which would split Br 4p.", "The remaining notes are on the crystal's structure and ground state.", "In a crystal of molecules, the gap in r²SCAN+rVV10 was typically 35 to 45% narrower than by G₀W₀ in our tests."], "values": {"filled_shells": {"C 2p": {"electrons_per_atom": 2.6, "centre_eV": -5.64, "lower_mark_eV": -9.4, "upper_mark_eV": -1.8}, "H 1s": {"electrons_per_atom": 0.6, "centre_eV": -6.5, "lower_mark_eV": -9.6, "upper_mark_eV": -4.4}, "O 2p": {"electrons_per_atom": 4.6, "centre_eV": -4.19, "lower_mark_eV": -7.8, "upper_mark_eV": -1.4}, "N 2p": {"electrons_per_atom": 4.0, "centre_eV": -5.95, "lower_mark_eV": -9.8, "upper_mark_eV": -0.7}, "Br 4p": {"electrons_per_atom": 5.0, "centre_eV": -3.21, "lower_mark_eV": -6.3, "upper_mark_eV": -1.8}}, "shares_within_0.3_eV_of_the_valence_band_top_percent": {"C 2p": 49, "N 2p": 30, "Br 4p": 16, "O 2p": 3, "the rest": 2}, "shares_within_0.3_eV_of_the_conduction_band_bottom_percent": {"C 2p": 72, "O 2p": 16, "N 2p": 4, "H 1s": 3, "Br 4p": 1, "the rest": 4}, "shares_of_the_highest_filled_state_percent": {"C 2p": 48, "N 2p": 30, "Br 4p": 18, "O 2p": 2, "the rest": 2}, "shares_of_the_lowest_empty_state_percent": {"C 2p": 72, "O 2p": 15, "H 1s": 4, "N 2p": 3, "Br 4p": 1, "the rest": 4}}, "structure": {"cell": {"a": 8.896, "b": 10.035, "c": 9.561, "beta": 91.15}, "sites": [["C", "4e", 0.1222, 0.073, 0.3369], ["C", "4e", 0.1681, 0.5347, 0.9157], ["C", "4e", 0.1774, 0.2004, 0.3652], ["C", "4e", 0.2515, 0.7305, 0.573], ["C", "4e", 0.2733, 0.5192, 0.0262], ["C", "4e", 0.2789, 0.2169, 0.4742], ["C", "4e", 0.3208, 0.6365, 0.1072], ["C", "4e", 0.3332, 0.1101, 0.5577], ["H", "4e", 0.1228, 0.6325, 0.8923], ["H", "4e", 0.1419, 0.2148, 0.803], ["H", "4e", 0.1289, 0.7341, 0.5738], ["H", "4e", 0.2841, 0.6978, 0.4687], ["H", "4e", 0.2912, 0.6578, 0.6498], ["H", "4e", 0.4664, 0.0488, 0.7168], ["H", "4e", 0.4707, 0.2223, 0.689], ["O", "4e", 0.4169, 0.6295, 0.2023], ["N", "4e", 0.4362, 0.1298, 0.6599], ["Br", "4e", 0.0193, 0.5513, 0.3129], ["Br", "4e", 0.3539, 0.1097, 0.0109]], "relaxed_in": "r²SCAN+rVV10", "starting_structure": "a measured one from the Crystallography Open Database"}, "ground_state": {"method": "r²SCAN+rVV10", "program": "our DFT code", "energy_above_hull_meV_per_atom": 274, "magnetic_order": "none"}, "notes_on_the_results": {"notes": ["The remaining notes are on the crystal's structure and ground state.", "Its volume ends 5% smaller than in the measured structure from which it began. The calculation leaves out thermal and zero-point expansion."]}, "run_times": {"this_property": ["Our DFT code, r²SCAN+rVV10 single point with density of states (76 atoms, 3×3×3 k-mesh, 252-point k-mesh for the density of states): 3.6 min on 16 vCPUs (Intel Xeon)."]}}